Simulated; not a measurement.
{"formula": "AuSCl3", "space_group": "C2/c", "property": "relaxed structure and formation energy", "method": {"name": "r²SCAN+rVV10", "program": "dft", "known_error": "On crystals of molecules or chains in our tests, it missed measured formation enthalpies by 0.07 eV per atom and volumes by 3% on average. Its competing phases and elements may have used any of our builds. Put on one zero, their energies agreed within 0.13 meV per atom in nine of ten, but about one magnetic run in fifty ended in another state."}, "notes": ["The values with spin–orbit coupling rest on a further run, with no atom moved. All the others leave it out.", "The hull is built from a list of measured and predicted phases of these elements, in the same method. Most of those were relaxed by a learned potential and then loosely by DFT, which in a few left the potential's cell as it was.", "In our tests the cohesive energies of 22 transition metals missed by 0.4 eV per atom on average, and a compound carries its elements' errors in proportion.", "A label such as Au1 counts that element's sites, in the structure's order.", "The formation energy is relative to fcc Au, orthorhombic S₈ and Cl₂ molecules.", "Our list of phases has no other structure of this formula, so none was compared."], "caution": "Some of these results are doubtful; see the notes after them.", "values": {"formation_energy_eV_per_atom": -0.294, "energy_above_hull_meV_per_atom": 87, "cohesive_energy_eV_per_atom": 2.46, "band_gap_eV": 0.81, "gap_is_direct": false, "least_direct_gap_eV": 0.94, "density_g_per_cm3": 3.81, "volume_Å3_per_atom": 29.25, "magnetic_order": "none", "formation_energy_with_spin_orbit_eV_per_atom": -0.292, "band_gap_with_spin_orbit_eV": 0.78, "least_direct_gap_with_spin_orbit_eV": 0.93, "dimensions_of_bonding": 1, "is_polar": false, "nearest_neighbours_Å": {"S–S": 1.94, "S–Cl": 2.09, "Au–Cl": 2.29}, "neighbours": {"Au1": "4 Cl (2 at 2.31 and 2 at 3.23 Å, the nearest two 177° apart) [AuCl₄, flat, with angles of 71, 109, 175 and 177°; 2 more Cl at 3.50 Å]", "Au2": "4 Cl (2 at 2.29 and 2 at 2.32 Å) [AuCl₄ square]", "S": "1 S at 1.94 Å and 1 Cl at 2.09 Å (S–S–Cl 108°)", "Cl1": "2 Au at 2.29 and 3.23 Å (86° apart)", "Cl2": "2 Au at 2.31 and 2.32 Å (112° apart)", "Cl3": "1 S at 2.09 Å"}, "shortest_distances_of_other_pairs_Å": {"Au–Au": 3.83}, "lowest_mixture_of_other_formulas": [{"formula": "AuSCl5", "space_group": "P2_1/c", "share_of_atoms": 0.7, "formation_energy_eV_per_atom": -0.427, "structure_is_from": "the Materials Project"}, {"formula": "AuSCl", "space_group": "R-3", "share_of_atoms": 0.3, "formation_energy_eV_per_atom": -0.275, "structure_is_by_analogy": true}], "energy_above_that_mixture_meV_per_atom": 87}, "structure": {"cell": {"a": 7.666, "b": 20.626, "c": 7.963, "beta": 111.66}, "sites": [["Au", "4e", 0, 0.1734, 0.25], ["Au", "4e", 0, 0.6769, 0.25], ["S", "8f", 0.1358, 0.0085, 0.7951], ["Cl", "8f", 0.0623, 0.3192, 0.4901], ["Cl", "8f", 0.1827, 0.1701, 0.0747], ["Cl", "8f", 0.2239, 0.0796, 0.6562]], "relaxed_in": "r²SCAN+rVV10", "before_relaxation": {"source": "a calculated one from the Alexandria database", "space_group": "C2/c", "cell": {"a": 7.679, "b": 26.694, "c": 7.976, "beta": 111.65}, "sites": [["Au", "4e", 0, 0.1792, 0.25], ["Au", "4e", 0, 0.6795, 0.25], ["S", "8f", 0.1341, 0.0199, 0.7847], ["Cl", "8f", 0.0627, 0.3201, 0.4878], ["Cl", "8f", 0.1799, 0.1783, 0.0709], ["Cl", "8f", 0.216, 0.0738, 0.6342]]}}, "notes_on_the_results": {"notes": ["DFT reaches this structure both by itself and after a learned potential has taken the relaxation's first steps. No distortion of lower symmetry was looked for, except any that an order of spins or orbitals brings, so the crystal may be unstable against one.", "The crystal's relaxation moved far from the starting structure.", "Through its 4 Cl, each Au shares edges with 2 Au. That count leaves out S.", "The strongest bonds, judged by their lengths, form chains and separate S₂Cl₂ groups, and the shortest contact between those is Cl–Cl at 3.13 Å.", "No moments survive from a start with parallel spins.", "The band gap is indirect, from a point near k = (0, 1, 0.4) to the zone-boundary point k = (0.5, 0.5, 0). The least direct gap lies at the zone-boundary point k = (0.5, 0.5, 0). Here k is in the reciprocal axes of the conventional cell.", "In our tests on compounds of Rh, Ir, Pd, Pt or Au with oxygen or a halogen, so narrow a gap in r²SCAN+rVV10 was typically 45 to 65% narrower than HSE06's, which may itself be too wide."]}, "run_times": {"relaxation_and_ground_state": ["The learned potential PET-MAD, first guess at the structure, which DFT may not use (20 atoms): 13 s on 4 vCPUs (AMD EPYC).", "r²SCAN+rVV10 single point, 4 runs (20 atoms): from 10 s to 21 s (both of those: 80 k-points) on 16 vCPUs, summing to 71 s.", "r²SCAN+rVV10 single point (20 atoms, 24 k-points): 29 s on 4 vCPUs (Intel Xeon).", "r²SCAN+rVV10 relaxation, 5 runs (20 atoms): from 9 s (20 k-points, 2 steps) to 43 s (32 k-points, 13 steps) on 16 vCPUs (Intel Xeon), summing to 2.1 min.", "r²SCAN+rVV10 single point with band energies, 3 runs (20 atoms, 48 k-points): from 26 s (bands at 39 k-points) to 39 s (bands at 98 k-points) on 16 vCPUs (Intel Xeon), summing to 93 s.", "r²SCAN+rVV10+SOC single point with band energies (20 atoms, 24 k-points, bands at 13 k-points): 31 s on 16 vCPUs (Intel Xeon).", "Together these used 89 vCPU-minutes."]}}